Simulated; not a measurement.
{"formula": "SrSi7N10", "space_group": "Pc", "property": "surface energy and band edges", "of": {"face": "(0 1 1)", "terminations": ["N, with N at 0.42 Å and Si2N at 0.78 Å beneath it as cut", "N, with Si at 0.24 Å beneath it as cut"]}, "method": {"name": "r²SCAN on a slab, with HSE06 for the band edges that are marked so", "program": "dft", "known_error": "We haven't tested such a face's values against measurement."}, "notes": ["The surface stress is rough: in our test on one face of a metal, it went from 0.8 to 1.9 N/m with the mesh and the thickness.", "The slab's two sides differ, so its energy and stress are their means, and any pair of numbers is in the order of the terminations.", "The slab is bare and stoichiometric. A learned potential (PET-OMat) chose its cut and starting positions, from which r²SCAN relaxed it, with its middle held. A reconstruction may have been missed.", "The remaining notes are on the crystal's structure and ground state.", "The gap in r²SCAN is typically 20 to 30% too narrow, by our tests."], "caution": "Some of these results are doubtful; see the notes after them.", "structure": {"cell": {"a": 6.835, "b": 6.729, "c": 9.61, "beta": 106.11}, "sites": [["Sr", "2a", 0.005, 0.0507, 0.0054], ["Si", "2a", 0.1015, 0.3761, 0.3556], ["Si", "2a", 0.2852, 0.3654, 0.6721], ["Si", "2a", 0.4121, 0.0258, 0.3372], ["Si", "2a", 0.467, 0.3708, 0.9773], ["Si", "2a", 0.5972, 0.0267, 0.649], ["Si", "2a", 0.6548, 0.3805, 0.2811], ["Si", "2a", 0.8419, 0.395, 0.5913], ["N", "2a", 0.0635, 0.3821, 0.532], ["N", "2a", 0.2037, 0.156, 0.3335], ["N", "2a", 0.2471, 0.416, 0.8405], ["N", "2a", 0.3827, 0.1317, 0.6879], ["N", "2a", 0.4524, 0.4619, 0.1411], ["N", "2a", 0.5043, 0.1175, 0.9931], ["N", "2a", 0.6319, 0.1298, 0.3006], ["N", "2a", 0.6644, 0.4986, 0.4406], ["N", "2a", 0.7952, 0.1659, 0.6437], ["N", "2a", 0.872, 0.422, 0.2263]], "relaxed_in": "r²SCAN", "starting_structure": "a calculated one from the Materials Project", "slab": {"atoms": 108, "thickness_A": 16.3, "surface_cell": {"a": 6.83, "b": 11.73, "gamma": 103.1}}}, "values": {"mean_surface_energy_J_per_m2": 2.29, "ionisation_energy_eV": null, "electron_affinity_eV": null, "mean_tensile_surface_stress_averaged_over_directions_N_per_m": -0.2, "outer_atoms_move_out_from_slab_middle_A": [{"N": -0.43}, {"N": 0.03}]}, "ground_state": {"method": "r²SCAN", "program": "dft", "energy_above_hull_meV_per_atom": 16, "magnetic_order": "none"}, "notes_on_the_results": {"notes": ["Once relaxed, the slab seems to have an electric field inside, which tilts its levels from one face to the other. So its levels are unreliable, and aren't given as values.", "Relaxing forms new Si–N bonds of 1.76 Å in place of severed ones.", "It moves N atoms by up to 1.2 Å, so the values are of a face that has rearranged, and may no longer end as it was cut.", "The slab has no gap, because its faces have states of their own or charge passes between them. Moments or a larger reconstruction could open a gap and lower the energy.", "The cut breaks 10.2 Si–N (1.72 to 1.76 Å) and 1.3 Sr–N (3.15 Å) bonds per nm², besides 3.8 Sr–N (3.46 to 3.57 Å) contacts, for the two new faces together.", "Another cut of this face, which the learned potential puts about as low or lower, wasn't calculated to the end or failed a check."]}, "run_times": {"this_property": ["The learned potential PET-OMat, first guess at the structure, which DFT may not use (36 atoms): 18 s on 4 vCPUs (AMD EPYC).", "The learned potential PET-OMat, screening and relaxations of candidate slabs, 5 runs: from 74 s (at most 128 atoms, 1 face) to 9.1 min (at most 128 atoms, 12 faces) on 16 vCPUs, summing to 24 min.", "r²SCAN single point, 20 runs: from 12 s (36 atoms, 36 k-points) to 6.6 min (108 atoms, 40 k-points, cell with vacuum) on 16 vCPUs (AMD EPYC), summing to 32 min.", "r²SCAN single point, 2 runs (36 atoms): 23 s (3×3×3 k-mesh) and 32 s (30 k-points) on 4 vCPUs (AMD EPYC).", "r²SCAN relaxation in a fixed cell, 7 runs (cell with vacuum): from 35 s (72 atoms, 6 k-points, 7 steps) to 6.7 min (108 atoms, 24 k-points, 8 steps) on 16 vCPUs (AMD EPYC), summing to 14 min.", "r²SCAN single point with band energies, 2 runs (108 atoms, 9 k-points, bands at 17 k-points, cell with vacuum): 99 s to 1.9 min each on 16 vCPUs (AMD EPYC).", "r²SCAN single point with band energies, 2 runs (36 atoms, bands at 1 k-point): 19 s (12 k-points) and 23 s (18 k-points) on 4 vCPUs (AMD EPYC).", "HSE06 single point with band energies (36 atoms, 12 k-points, bands at 1 k-point): 32 s on 16 vCPUs (AMD EPYC).", "HSE06 single point, 3 runs (72 atoms, cell with vacuum): from 13 min (4 k-points) to 47 min (6 k-points) on 16 vCPUs (AMD EPYC), summing to 76 min.", "Together these used 40 vCPU-hours.", "These runs were for 5 cuts of its faces together."]}}